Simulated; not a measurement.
{"formula": "Na3ScPa2Te6", "space_group": "C2/m", "property": "altermagnetism and spin splitting", "method": {"name": "r²SCAN+rVV10", "program": "dft", "known_error": "Its classing of a given order agreed with a second analysis for all 137 antiferromagnets in our tests, so it is as sure as the calculated order and structure."}, "notes": ["These values belong to the calculated collinear order, which may well not be the real one, and another order would have others.", "The values leave out spin–orbit coupling.", "The remaining notes are on the crystal's structure and ground state.", "Few compounds of Pa have been made, so a missing competing phase is likelier than usual.", "A partly filled 5f shell has several states in r²SCAN, and a calculation can end in one that is up to 0.1 eV per atom above the lowest, with another gap and another ranking of the magnetic orders. In our tests, r²SCAN's volumes for metals with moments on uranium, plutonium or americium ran from 6% too small to 15% too large.", "DFT can miss strong correlation in the 5f bands of protactinium, so the real states at the Fermi level may be quite different.", "r²SCAN+rVV10 can give a metal moments that are too large, or that the real one lacks, and can choose the wrong order."], "caution": "The crystal's structure or ground state is in some doubt; see the notes after the results.", "structure": {"cell": {"a": 7.452, "b": 12.881, "c": 8, "beta": 108.07}, "sites": [["Na", "2a", 0, 0, 0], ["Na", "4g", 0, 0.3283, 0], ["Sc", "2d", 0, 0.5, 0.5], ["Pa", "4h", 0, 0.1638, 0.5], ["Te", "4i", 0.2623, 0, 0.7405], ["Te", "8j", 0.2378, 0.3394, 0.7363]], "relaxed_in": "r²SCAN+rVV10", "starting_structure": "a calculated one from the Alexandria database"}, "values": {"is_altermagnet": false, "largest_spin_moment_within_a_sphere_μB": 1.38}, "ground_state": {"method": "r²SCAN+rVV10", "program": "dft", "energy_above_hull_meV_per_atom": 28, "magnetic_order": "antiferromagnetic", "kind_of_order_is_decided_in_this_method": false}, "notes_on_the_results": {"notes": ["In the calculated order, spins are parallel out to 7.44 Å, and opposed in all of the Pa–Pa pairs at 8.00 Å and in all at 8.02 Å. The real crystal's pattern can be another.", "It isn't an altermagnet, since a translation takes one spin's atoms to the other's, which makes the two spins' bands the same at every k-point. None of the orders that were searched is one.", "The remaining notes are on the crystal's structure and ground state.", "The moments on protactinium are the spins alone, without the orbital moment, which opposes the spin and is usually as large or larger. The real moments on protactinium, and their order, may be quite different, and in many such metals they vanish.", "The magnetic order is undecided, since the lowest states are too close to rank with confidence."]}}